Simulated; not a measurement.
{"formula": "GeB2O5", "space_group": "P1", "property": "band gap under pressure", "method": {"name": "r²SCAN+rVV10, from cells of slightly less and more volume with the shape and atoms relaxed, at 0 K", "program": "dft", "known_error": "In our tests of r²SCAN on nine mostly stiff crystals without moments, the gap's dE/d ln V was on average 1.0 eV from the measured one and its dE/dP 7 meV per GPa, though a soft crystal's error per GPa can be many times that."}, "notes": ["Its molecules, chains or layers are only weakly bound to one another, so the modulus, and any slope per GPa, is rough.", "The remaining notes are on the crystal's structure and ground state.", "The gap in r²SCAN+rVV10 is typically 20 to 30% too narrow, by our tests."], "caution": "Some of these results are doubtful; see the notes after them.", "structure": {"cell": {"a": 4.942, "b": 5.247, "c": 4.454, "alpha": 87.16, "beta": 71.11, "gamma": 67.9}, "sites": [["Ge", "1a", 0, 0, 0], ["B", "1a", 0.6143, 0.8523, 0.811], ["B", "1a", 0.9038, 0.5314, 0.1252], ["O", "1a", 0.3656, 0.9027, 0.7079], ["O", "1a", 0.7433, 0.5968, 0.913], ["O", "1a", 0.7078, 0.063, 0.834], ["O", "1a", 0.9724, 0.2734, 0.2312], ["O", "1a", 0.9944, 0.717, 0.233]], "relaxed_in": "r²SCAN+rVV10", "starting_structure": "a calculated one from the Alexandria database"}, "values": {"gap_slope_with_pressure_meV_per_GPa": 3.3, "gap_slope_with_log_volume_eV": -0.05, "least_direct_gap_slope_with_log_volume_eV": -1.32, "hydrostatic_bulk_modulus_GPa": 16.0}, "ground_state": {"method": "r²SCAN+rVV10", "program": "dft", "energy_above_hull_meV_per_atom": 125, "band_gap_eV": 5.42, "magnetic_order": "none"}, "notes_on_the_results": {"notes": ["With 2% less and more volume (steps of 0.02 in ln V), and the shape and atoms relaxed, the pressure changes by +0.35 and −0.29 GPa, which is a bulk modulus of 16.0 GPa. Each 1% of volume changes a by 0.20%, b by 0.06% and c by 0.50%, and the angles too.", "The r²SCAN+rVV10 gap changes by +1 meV when squeezed and by −1 meV when stretched, so dE/d ln V is −0.05 eV and dE/dP is 3.3 meV per GPa.", "The least direct gap changes by +28 meV when squeezed and by −25 meV when stretched, so its dE/d ln V is −1.32 eV and its dE/dP is 82.6 meV per GPa.", "A slope of under 1 eV in the volume is within the method's error, so even its sign is unsure.", "The remaining notes are on the crystal's structure and ground state.", "The crystal's relaxation moved far from the starting structure."]}, "run_times": {"this_property": ["r²SCAN+rVV10 relaxation in a fixed cell, 11 runs (8 atoms, 392 k-points): from 10 s (1 step) to 32 s (5 steps) on 16 vCPUs (AMD EPYC), summing to 3.5 min.", "r²SCAN+rVV10 single point with band energies, 3 runs (8 atoms, 100 k-points, bands at 155 k-points): 7 to 10 s each on 16 vCPUs (AMD EPYC), summing to 26 s.", "Together these used 64 vCPU-minutes."]}}